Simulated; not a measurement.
{"formula": "Pt5Cu4Zn", "space_group": "P4/mmm", "property": "Bader charges", "method": {"name": "r²SCAN, with Bader's analysis of the density", "program": "our DFT code", "known_error": "In our tests on over 100 crystals, our DFT code's and VASP's mean charges of an element differed by 0.01 e in the median, and by about 0.3 e at most, in perchlorates, where our DFT code's match a calculation with all the electrons."}, "notes": ["Sites are numbered by element in the order of the structure's list, and are given only where an element's atoms differ by 0.05 e or more.", "A Bader charge is not an oxidation state: in a salt it's usually smaller, and in an alloy it also counts how the atoms share the space.", "Our own script averages the atoms' charges, and gives any maximum of the density on a bond between two like atoms of a non-metal or metalloid to those atoms.", "Electrons between the atoms, as in an electride, count as an atom's unless the density has a maximum there.", "The values leave out spin–orbit coupling."], "values": {"mean_charges_e": {"Pt": -0.46, "Cu": 0.41, "Zn": 0.67}, "charges_of_unlike_sites_e": {"Pt1": -0.41, "Pt2": -0.42, "Pt3": -0.53}, "mean_basin_volumes_Å3": {"Pt": 17.2, "Cu": 10.1, "Zn": 9.9}}, "structure": {"cell": {"a": 2.779, "c": 17.612}, "sites": [["Pt", "1a", 0, 0, 0], ["Pt", "2g", 0, 0, 0.1989], ["Pt", "2g", 0, 0, 0.3988], ["Cu", "2h", 0.5, 0.5, 0.0994], ["Cu", "2h", 0.5, 0.5, 0.2981], ["Zn", "1d", 0.5, 0.5, 0.5]], "relaxed_in": "r²SCAN", "starting_structure": "a calculated one from the Alexandria database"}, "ground_state": {"method": "r²SCAN", "program": "our DFT code", "energy_above_hull_meV_per_atom": 22, "magnetic_order": "none"}, "run_times": {"this_property": ["Our DFT code, r²SCAN single point with Bader charges (10 atoms, 676 k-points): 36 s on 4 vCPUs (AMD EPYC)."]}}